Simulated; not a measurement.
{"formula": "Li2FeOsO6", "space_group": "R3", "property": "relaxed structure and formation energy", "method": {"name": "r²SCAN+U (U = 2.5 eV on Fe)", "program": "dft", "known_error": "On oxides and halides with a U in our tests, it missed measured formation enthalpies by 0.03 eV per atom and volumes by 1% on average. Its competing phases and elements may have used any of our builds. Put on one zero, their energies agreed within 0.13 meV per atom in nine of ten, but about one magnetic run in fifty ended in another state."}, "notes": ["A learned potential took the relaxation's first steps, and DFT finished it. No distortion of lower symmetry was looked for, except any that an order of spins or orbitals brings, so the crystal may be unstable against one.", "The values with spin–orbit coupling rest on a further run, with no atom moved and the spins started along c. All the others leave it out.", "The hull is built from a list of measured and predicted phases of these elements, in the same method. Most of those were relaxed by a learned potential and then loosely by DFT, which in a few left the potential's cell as it was.", "The energies of the metals with a U, and of O₂, F₂ and Cl₂, each have a shift that is fitted to measured formation enthalpies.", "The states at the Fermi level are averaged over about 0.1 eV.", "A label such as Li1 counts that element's sites, in the structure's order.", "The formation energy is relative to bcc Li, Fe's fitted energy, hcp Os and O₂'s fitted energy.", "Our list of phases has no other structure of this formula, so none was compared.", "The magnetic orders were compared without spin–orbit coupling, which is strong on Os, and can change which is lowest.", "r²SCAN+U can choose the wrong magnetic order, or give one to a crystal that really has none."], "caution": "Some of these results are doubtful; see the notes after them.", "values": {"formation_energy_eV_per_atom": -1.647, "energy_above_hull_meV_per_atom": 27, "band_gap_eV": 0.0, "states_at_fermi_level_per_eV_per_atom": 0.18, "unenhanced_sommerfeld_coefficient_mJ_per_K2_per_mol_of_atoms": 0.43, "density_g_per_cm3": 6.08, "volume_Å3_per_atom": 9.72, "magnetic_order": "ferrimagnetic", "kind_of_order_is_decided_in_this_method": true, "net_moment_μB_per_formula_unit": 4.0, "formation_energy_with_spin_orbit_eV_per_atom": -1.649, "band_gap_with_spin_orbit_eV": 0.0, "states_at_fermi_level_with_spin_orbit_per_eV_per_atom": 0.18, "dimensions_of_bonding": 3, "is_polar": true, "nearest_neighbours_Å": {"Os–O": 1.85, "Fe–O": 1.95, "Li–O": 1.95}, "neighbours": {"Li1": "6 O (3 at 1.99 and 3 at 2.22 Å) [LiO₆ octahedron, uneven bonds, angles 72 to 110°]", "Li2": "6 O (3 at 1.95 and 3 at 2.27 Å) [LiO₆ octahedron, uneven bonds, angles 76 to 112°]", "Fe": "6 O (3 at 1.95 and 3 at 2.06 Å) [FeO₆ octahedron, angles 85 to 96°]", "Os": "6 O (3 at 1.85 and 3 at 1.90 Å) [OsO₆ octahedron, angles 87 to 93°]", "O1": "1 Os at 1.85 Å, 2 Li at 1.99 and 2.27 Å and 1 Fe at 2.06 Å", "O2": "1 Os at 1.90 Å, 1 Fe at 1.95 Å and 2 Li at 1.95 and 2.22 Å"}, "shortest_distances_of_other_pairs_Å": {"Li–Os": 2.8, "Li–Fe": 2.88, "Fe–Os": 3.62, "Li–Li": 3.64}, "lowest_mixture_of_other_formulas": [{"formula": "Li5OsO6", "space_group": "C2/m", "share_of_atoms": 0.4, "formation_energy_eV_per_atom": -1.928, "structure_is_from": "the Materials Project"}, {"formula": "LiFe5O8", "space_group": "P4_332", "share_of_atoms": 0.28, "formation_energy_eV_per_atom": -1.789, "structure_is_from": "the Materials Project"}, {"formula": "OsO4", "space_group": "C2/c", "share_of_atoms": 0.2, "formation_energy_eV_per_atom": -1.141, "structure_is_from": "the Materials Project"}, {"formula": "LiOs2O6", "space_group": "P321", "share_of_atoms": 0.12, "formation_energy_eV_per_atom": -1.446, "structure_is_from": "Alexandria"}], "energy_above_that_mixture_meV_per_atom": 27}, "structure": {"cell": {"a": 5.021, "c": 13.36}, "sites": [["Li", "3a", 0, 0, 0], ["Li", "3a", 0, 0, 0.4982], ["Fe", "3a", 0, 0, 0.7138], ["Os", "3a", 0, 0, 0.2093], ["O", "9b", 0.0072, 0.3777, 0.9513], ["O", "9b", 0.0489, 0.6949, 0.7892]], "relaxed_in": "r²SCAN+U (U = 2.5 eV on Fe)", "before_relaxation": {"source": "a calculated one from the Alexandria database", "space_group": "R3", "cell": {"a": 5.102, "c": 13.513}, "sites": [["Li", "3a", 0, 0, 0], ["Li", "3a", 0, 0, 0.4988], ["Fe", "3a", 0, 0, 0.7142], ["Os", "3a", 0, 0, 0.2103], ["O", "9b", 0.0069, 0.3811, 0.9533], ["O", "9b", 0.0513, 0.699, 0.7912]]}}, "notes_on_the_results": {"notes": ["Through its 6 O, Li1 shares a face with 1 Os, edges with 3 Fe, and corners with 6 Li (Li–O–Li 119 to 121°) and 3 Os. Through its 6 O, Li2 shares a face with 1 Fe, edges with 3 Os, and corners with 6 Li (Li–O–Li 119 to 121°) and 3 Fe. Through its 6 O, Fe shares a face with 1 Li, edges with 3 Li, and corners with 3 Li and 6 Os. Through its 6 O, Os shares a face with 1 Li, edges with 3 Li, and corners with 3 Li and 6 Fe.", "The relaxed crystal is itself among the listed phases, one from Alexandria.", "The Fe ions lie on a symmetry axis and, by a rough count from the net moment, may have their d level partly filled, and no run started from a Jahn–Teller distortion that alternates from ion to ion. So r²SCAN+U could have missed a gap that needs such a distortion, or an order of the orbitals or charges.", "Occupations of the d shells' natural orbitals, out of 1 for each spin, with U = 2.5 eV on Fe: Fe, majority 0.99 × 3, 0.98 × 2 and minority 0.26 × 2, 0.13, 0.10 × 2.", "The electrons with a U may settle in several states, and this is the lowest that a search found in this cell.", "Its electrons could fill whole bands, but these overlap the next by at least 1.07 eV.", "The crystal comes out as a metal with its U, which suits insulators: a U favours moments, and an order of charges or orbitals that would open a gap can be missed."]}, "run_times": {"relaxation_and_ground_state": ["The learned potential PET-OMat, first guess at the structure, which DFT may not use (10 atoms): 14 s on 4 vCPUs (Intel Xeon).", "r²SCAN+U single point (10 atoms, 98 k-points, spin-polarised): 13 s on 4 vCPUs (AMD EPYC).", "r²SCAN+U single point (20 atoms, 160 k-points, spin-polarised, light settings): 91 s on 16 vCPUs (AMD EPYC).", "r²SCAN+U search for the lowest filling of the orbitals, 2 runs (10 atoms, 3×3×3 k-mesh, spin-polarised, light settings): 5 to 7 s each on 4 vCPUs (Intel Xeon).", "r²SCAN+U single point, 9 runs (10 atoms): from 6 s (98 k-points, spin-polarised) to 28 s (392 k-points, spin-polarised, light settings) on 4 vCPUs, summing to 2.1 min.", "r²SCAN+U single point, 8 runs (spin-polarised): from 8 s (20 atoms, 196 k-points, light settings) to 53 s (20 atoms, 480 k-points) on 16 vCPUs, summing to 3.4 min.", "r²SCAN+U relaxation, 2 runs (spin-polarised): 23 s (10 atoms, 432 k-points, 8 steps) and 55 s (20 atoms, 200 k-points, 7 steps) on 16 vCPUs (Intel Xeon).", "r²SCAN+U single point with band energies, 3 runs (10 atoms, 10×10×10 k-mesh, spin-polarised): from 24 s (bands at 30 k-points) to 39 s (bands at 391 k-points) on 16 vCPUs (Intel Xeon), summing to 92 s.", "r²SCAN+U single point with density of states (10 atoms, 6×6×6 k-mesh, 12×12×12 k-mesh for the density of states, spin-polarised): 17 s on 16 vCPUs (AMD EPYC).", "r²SCAN+U+SOC single point with density of states (10 atoms, 6×6×6 k-mesh, 12×12×12 k-mesh for the density of states): 39 s on 16 vCPUs (Intel Xeon).", "Together these used 2.5 vCPU-hours."]}}